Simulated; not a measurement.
{"formula": "K2BiInI6", "space_group": "R3", "property": "lattice thermal conductivity", "of": {"temperature_K": 600}, "method": {"name": "the phonons' Boltzmann equation with three-phonon, four-phonon and isotope scattering, and wave-like tunnelling between branches, on forces from r²SCAN+rVV10", "program": "The DFT code, phono3py 4.13 and FourPhonon 1.3, with our own scripts for the force constants", "known_error": "In our tests near 300 K, some in PBEsol, crystals that were too anharmonic for this method or had imaginary modes came out at 0.3 to 4 times the measured value."}, "notes": ["The crystal is taken as perfectly ordered, and any mixing of its elements on one kind of site, as in a solid solution, would usually lower the conductivity, and greatly if their masses differ widely.", "An element's sites are numbered in the order in which the structure lists them.", "Wavevectors q are in the reciprocal axes of the conventional cell.", "The vibrations are calculated without spin–orbit coupling, which can shift them with such heavy atoms.", "The remaining notes are on the crystal's structure and ground state.", "The ground state's two gaps alone don't show whether spin–orbit coupling has inverted the bands.", "Without spin–orbit coupling, the gap in r²SCAN+rVV10 of a compound of Pb, Bi or Po can be far wider than the real one, as it is in PbTe and Bi₂Te₃.", "With spin–orbit coupling a gap in r²SCAN+rVV10 is usually too narrow, unless the bands are inverted, so it needn't be nearer the real one than the gap without."], "caution": "Some of these results are doubtful; see the notes after them.", "structure": {"cell": {"a": 8.529, "c": 21.701}, "sites": [["K", "3a", 0, 0, 0], ["K", "3a", 0, 0, 0.4898], ["Bi", "3a", 0, 0, 0.6971], ["In", "3a", 0, 0, 0.2023], ["I", "9b", 0.0096, 0.3979, 0.443], ["I", "9b", 0.0633, 0.7045, 0.2781]], "relaxed_in": "r²SCAN+rVV10", "starting_structure": "a calculated one from the Alexandria database"}, "values": {"conductivity_W_per_m_K": null}, "ground_state": {"method": "r²SCAN+rVV10", "program": "dft", "energy_above_hull_meV_per_atom": 54, "magnetic_order": "none"}, "notes_on_the_results": {"notes": ["The conductivity isn't settled, since in displacements as large as thermal motion's at 600 K the cubic forces are 48.0% of the harmonic ones, and we trust force constants of the lattice at rest only up to 30%. The fitted force constants give no imaginary phonon.", "Its phonons' widths are on average 53.8% of their frequencies, counting none as over 100%, where we trust this perturbation theory only up to 8%. Without four-phonon scattering, whose calculated rates are unsure once they are so high, the mean width would be 29.7%. The solution itself came to 0.19 W/(m K), as a mean over directions. That and the figures below may be far off, and count as no values. In our tests, crystals that were too anharmonic mostly came out at 0.4 to 0.9 times their measured conductivities, but CuI at 4 times. The force constants were fitted to the forces in 142 randomly displaced supercells, with Born charges found by perturbation theory with r²SCAN.", "By direction, the solution came to 0.19 W/(m K) in the plane of a and b, and 0.18 along c.", "The heat capacity is 0.91 MJ/(m³ K). In displacements as large as classical thermal motion's, the cubic forces are 48% of the harmonic ones. The strongest bonds set that figure, which says little of a loosely held atom. Over all the modes, most of which carry little heat, the phonons' widths are on average 53.8% of their frequencies, and would be 29.7% without four-phonon scattering. Four-phonon collisions make 43% of the scattering of those that carry the heat.", "Half of the heat is carried by phonons below 17 cm⁻¹, and nine tenths below 92, in a spectrum that reaches 135. Half is carried by free paths of over 0.27 nm, in modes that hold 3.7% of the heat capacity. Half is carried by phonons that are faster than 0.77 km/s, and half by those that live longer than 0.40 ps. These medians follow whichever modes still carry the heat, so more scattering can raise them.", "By frequency, in steps of 20 cm⁻¹ from zero, the shares of the heat are 52, 17, 18, 2, 2 and 4%, with 5% above 120. By branch, counted from the lowest at each wavevector, the first 6 carry 21, 21, 11, 4, 2 and 4%, and the other 24 together 37%.", "These are the 8 modes with the largest shares of the heat on this mesh of 1,089 wavevectors, each with its number of equivalent wavevectors, its frequency, speed and lifetime, and their joint share: branch 1 at q = (1/11, 0, 0), ×6, 4 cm⁻¹, 1.1 km/s, 10 ps, 4.6%; branch 2 at q = (1/11, 0, 0), ×6, 5 cm⁻¹, 1.3 km/s, 5.8 ps, 3.9%; branch 3 at q = (1/11, 0, 0), ×6, 9 cm⁻¹, 2.2 km/s, 2.0 ps, 3.8%; branch 2 at q = (0, 1/11, 1/3), ×6, 6 cm⁻¹, 1.1 km/s, 5.2 ps, 2.4%; branch 1 at q = (0, 1/11, 1/3), ×6, 5 cm⁻¹, 0.93 km/s, 5.6 ps, 2.0%; branch 1 at q = (1/11, 0, 1/3), ×6, 5 cm⁻¹, 0.77 km/s, 5.6 ps, 1.4%; branch 3 at q = (0, 0, 1/3), ×2, 10 cm⁻¹, 1.7 km/s, 2.1 ps, 1.2%; branch 1 at q = (1/11, 1/11, 0), ×6, 5 cm⁻¹, 0.68 km/s, 6.6 ps, 1.0%. The modes nearest Γ also stand for the longer waves that the mesh misses, so their shares, and those of the lowest frequencies, depend on the mesh. The four-phonon rates are sampled at random, so the lifetime and share of a mode that is scattered mostly that way can be far off.", "It would be 10% higher without four-phonon scattering, the same with one isotope of each element, and the same by relaxation times, which treat every collision as resisting the flow. Tunnelling between modes gives 89% of it, or 0.17 W/(m K), which is left out of the shares of the heat above. In grains of 100 nm, whose walls scatter every phonon, it is 0.19 W/(m K), or 100% as much. That includes 0.17 W/(m K) of tunnelling, which was calculated again with the walls' scattering added to the modes' widths. Of the heat in those grains, tunnelling aside, half is carried below 18 cm⁻¹ and nine tenths below 93, and the lowest three branches carry 51%. With tunnelling, the conductivity within such a grain is 0.19 W/(m K) along a, 0.19 along b and 0.17 along c. Tunnelling isn't calculated again for the mean values without four-phonon scattering and with one isotope of each element, but is held at 0.17 W/(m K).", "By the fitted force constants, the lowest optical mode at Γ is 29 cm⁻¹, with 82% of its kinetic energy on I (74% on I2); and the lowest mode of the waves that double the cell, at q = (1/2, 0, 1/2), is 4 cm⁻¹, with 83% of its kinetic energy on I (49% on I2 and 34% on I1). Under 40 cm⁻¹ the fit can be off by tens of cm⁻¹, and can hide a weak instability. A mode can be low because its atoms are heavy, so these shares needn't show which atom is held most loosely.", "At 600 K its phonons are strongly damped. Heat then also shifts their frequencies, which is left out, and can change the value by a third or more.", "In its harmonic spectrum, by frozen waves, a mode at Γ or on the zone's boundary is too soft, beside the calculation's noise, to be sure of its frequency or that it's real."]}, "run_times": {"this_property": ["Drawing of randomly displaced supercells: 3 s on 4 vCPUs (AMD EPYC).", "r²SCAN+rVV10 single point, 122 runs: from 8 s (30 atoms, 2×2×2 k-mesh) to 47 s (50 atoms, 4 k-points) on 16 vCPUs, summing to 47 min.", "r²SCAN+rVV10 single point, 24 runs (30 atoms, 4 k-points): 33 to 58 s each on 4 vCPUs (Intel Xeon), summing to 18 min.", "r²SCAN DFPT permittivity and Born charges with their ground state (10 atoms, 4×4×4 k-mesh, 6×6×6 k-mesh for the density and further k-points of its own for the field's response): 3.1 min on 16 vCPUs (Intel Xeon).", "phono3py and FourPhonon, phonon Boltzmann transport with three-phonon scattering and randomly sampled four-phonon processes, after a fit of force constants to given forces (10 atoms, 1,089 three-phonon q-points): 4.2 min on 16 vCPUs (AMD EPYC).", "Together these used 16 vCPU-hours."]}}